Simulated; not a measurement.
{"formula": "RbPbAsO4", "space_group": "P2_1/m", "property": "effective masses", "method": {"name": "r²SCAN without spin–orbit coupling or phonons, as the bare bands' conductivity masses, averaged over each edge's carriers at 300 K", "program": "The DFT code and BoltzTraP2 26.3.1"}, "notes": ["A carrier's mass is the harmonic mean over directions.", "The distance to the next band is the least at one k-point, among the states within 0.1 eV of the edge.", "Spin–orbit coupling on its heavy atoms can change the masses markedly.", "Values are capped at 50 mₑ. A heavier mass is only rough, and the interpolation's noise can make it far too light.", "Coordinates of k are in the reciprocal axes of the conventional cell.", "The remaining notes are on the crystal's structure and ground state.", "The gap in r²SCAN is typically 20 to 30% too narrow, by our tests.", "With spin–orbit coupling a gap in r²SCAN is usually too narrow, so it needn't be nearer the real one than the gap without."], "caution": "Some of these results are doubtful; see the notes after them.", "values": {"electron_mass_mₑ": 0.86, "electron_masses_by_direction_mₑ": {"along a": 0.49, "along b": 0.69, "normal to the ab plane": "over 50"}, "electron_density_of_states_mass_mₑ": 2.9, "effective_density_of_conduction_states_at_300_K_per_cm3": 1.2e+20, "conduction_bottom_at": "near k = (0.5, 0.34, −0.5)", "distance_to_the_next_conduction_band_eV": 0.07, "hole_mass_mₑ": 4.7, "hole_masses_by_direction_mₑ": {"along b": 2.8, "along a": 3.8, "normal to the ab plane": "over 50"}, "hole_density_of_states_mass_mₑ": 10, "effective_density_of_valence_states_at_300_K_per_cm3": 7.9e+20, "valence_top_at": "near k = (0.5, 0.35, −0.02)", "distance_to_the_next_valence_band_eV": 0.0}, "structure": {"cell": {"a": 6.335, "b": 5.948, "c": 7.918, "beta": 113.87}, "sites": [["Rb", "2e", 0.1819, 0.25, 0.4527], ["Pb", "2e", 0.305, 0.25, 0.0185], ["As", "2e", 0.7669, 0.25, 0.7997], ["O", "2e", 0.938, 0.25, 0.6842], ["O", "2e", 0.9451, 0.25, 0.0306], ["O", "4f", 0.4064, 0.5197, 0.2486]], "relaxed_in": "r²SCAN", "starting_structure": "a calculated one from the Alexandria database"}, "ground_state": {"method": "r²SCAN", "program": "dft", "energy_above_hull_meV_per_atom": 0, "magnetic_order": "none"}, "notes_on_the_results": {"notes": ["Electrons, whose edge lies at a point near k = (0.5, 0.34, −0.5): 0.49 mₑ along a, 0.69 along b and 80 normal to the ab plane, with a harmonic mean of 0.86. Their density-of-states mass, with all bands and valleys, is 2.90 mₑ. At the edge's own wavevector, the next band lies 0.49 eV higher. Among the states within 0.1 eV of the edge, that vertical distance falls to about 0.07 eV.", "The valence band comes within 0.02 eV of its top at a point near k = (0.5, 0.34, −0.5) too.", "Holes, whose edge lies at a point near k = (0.5, 0.35, −0.02): 2.79 mₑ along b, 3.79 along a and 71 normal to the ab plane, with a harmonic mean of 4.71. Their band comes within 0.02 eV of that edge at a point near k = (0.5, 0.34, −0.5), where the gap counts as direct. Their density-of-states mass, with all bands and valleys, is 10.0 mₑ. At the edge's own wavevector, the next band lies 0.22 eV lower. Among the states within 0.1 eV of the edge, that vertical distance falls to zero."], "on_the_method": {"known_error": "We have no test on bands as narrow as its holes', whose masses depend strongly on the functional, and whose real carriers often hop as small polarons."}}, "run_times": {"this_property": ["r²SCAN single point with band energies, 6 runs (14 atoms, 36 k-points): from 7 s (bands at 66 k-points) to 27 s (bands at 256 k-points) on 16 vCPUs (Intel Xeon), summing to 1.7 min.", "r²SCAN single point with band energies (14 atoms, 36 k-points, bands at 2 k-points): 7 s on 4 vCPUs (AMD EPYC).", "BoltzTraP2, band interpolation and Boltzmann transport (14 atoms, 4 bands, 679 irreducible k-points): 26 s on 4 vCPUs (AMD EPYC).", "Together these used 29 vCPU-minutes."]}}